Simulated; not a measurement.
{"formula": "Bi2CdZrO6", "space_group": "R3", "property": "orbital make-up of the electronic states", "method": {"name": "r²SCAN, with Löwdin's projections of the states", "program": "our DFT code", "known_error": "In our tests on 61 crystals, our DFT code and VASP agreed within 0.05 eV on a centre and 1 point on a share nine times in ten, but another choice of orbitals often changes a share by 10 to 60% of itself, and typically moves a centre by 0.1 eV, or by 0.3 for an early metal's d and 0.7 for a metal's p."}, "notes": ["Our DFT code projects the states on free atoms' orbitals, made orthogonal by Löwdin's method, and our own script averages over energy, so counts and shares are approximate.", "A shell's centre is the mean energy of the middle 80% of its filled states, over all its element's atoms, and its marks are the means around their 10% and 90% points. Its count includes its share of the bonds, so a formally empty shell has one too.", "What a shell has below the lowest energy that is counted, as in the 2s bands of N, O and F, is left out, so its count can be short.", "In our tests against measurement (in arXiv:1505.05245 and arXiv:2007.11150), r²SCAN put the d states of Zn and Cd 1.6 to 3.2 eV too high.", "Energies are from the valence-band top, and states are counted down to −12 eV, or −17 for Bi 6s and Cd 4d. A shell may have gaps between its marks, so its centre is a mean and needn't be a level. Weight in a distant band can pull a mark far out, and the centre too.", "The shares of the highest filled and the lowest empty state are means over any states that are degenerate with them. Those within 0.3 eV can differ, since a flatter band nearby can outweigh that state.", "The rest of the states lies in shells that aren't named, such as most elements' outer s, or in no orbital, as between the atoms. Most metals' empty p shells aren't projected on, so their neighbours' counts and shares take in part of that weight.", "These states are calculated without spin–orbit coupling, which would split Bi 6p.", "The remaining notes are on the crystal's structure and ground state.", "With spin–orbit coupling a gap in r²SCAN is usually too narrow, so it needn't be nearer the real one than the gap without."], "structure": {"cell": {"a": 5.904, "c": 14.756}, "sites": [["Bi", "3a", 0, 0, 0], ["Bi", "3a", 0, 0, 0.5001], ["Cd", "3a", 0, 0, 0.2212], ["Zr", "3a", 0, 0, 0.7129], ["O", "9b", 0.0846, 0.7361, 0.77], ["O", "9b", 0.085, 0.3874, 0.2742]], "relaxed_in": "r²SCAN", "starting_structure": "a calculated one from the Alexandria database"}, "values": {"filled_shells": {"Bi 6s": {"electrons_per_atom": 1.8, "centre_eV": -8.12, "lower_mark_eV": -9.7, "upper_mark_eV": -0.7}, "Bi 6p": {"electrons_per_atom": 1.3, "centre_eV": -3.46, "lower_mark_eV": -4.9, "upper_mark_eV": -1.5}, "Cd 4d": {"electrons_per_atom": 9.9, "centre_eV": -6.56, "lower_mark_eV": -6.7, "upper_mark_eV": -4.9}, "Zr 4d": {"electrons_per_atom": 1.8, "centre_eV": -3.1, "lower_mark_eV": -5.4, "upper_mark_eV": -1.2}, "O 2p": {"electrons_per_atom": 5.0, "centre_eV": -2.31, "lower_mark_eV": -4.8, "upper_mark_eV": -0.6}}, "shares_within_0.3_eV_of_the_valence_band_top_percent": {"O 2p": 79, "Bi 6s": 12, "Bi 6p": 2, "Zr 4d": 2, "Cd 4d": 2, "the rest": 3}, "shares_within_0.3_eV_of_the_conduction_band_bottom_percent": {"Bi 6p": 50, "O 2p": 15, "Zr 4d": 8, "Bi 6s": 1, "the rest": 26}, "shares_of_the_highest_filled_state_percent": {"O 2p": 80, "Bi 6s": 13, "Bi 6p": 2, "Cd 4d": 2, "Zr 4d": 1, "the rest": 2}, "shares_of_the_lowest_empty_state_percent": {"Bi 6p": 50, "O 2p": 16, "Zr 4d": 7, "the rest": 27}}, "ground_state": {"method": "r²SCAN", "program": "our DFT code", "energy_above_hull_meV_per_atom": 48, "magnetic_order": "none"}, "notes_on_the_results": {"notes": ["The remaining notes are on the crystal's structure and ground state.", "Without spin–orbit coupling, a wide gap in r²SCAN of an oxide of Bi is typically within about 10% of the measured edge of absorption."]}, "run_times": {"this_property": ["Our DFT code, r²SCAN single point with density of states (10 atoms, 5×5×5 k-mesh, 12×12×12 k-mesh for the density of states): 38 s on 16 vCPUs (Intel Xeon)."]}}